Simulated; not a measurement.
{"formula": "Mg2Sn2As3P", "space_group": "C2", "property": "Seebeck coefficient against doping and temperature", "of": {"carriers": "holes"}, "method": {"name": "Boltzmann equation at a constant relaxation time, on r²SCAN's bands with spin–orbit coupling and without rVV10", "program": "The DFT code and BoltzTraP2 26.3.1"}, "notes": ["BoltzTraP2 interpolated the bands from 405 k-points that symmetry leaves distinct, and misses further points near the edges by about 1 meV.", "Each mass is that of one parabolic band with as many holes and the same conductivity or Seebeck coefficient.", "The values without an axis are for grains of all orientations side by side. In so low a symmetry the axes are the conductivity's principal ones, which are found anew at each doping and temperature.", "While one sign of carrier conducts, the coefficient depends on how the relaxation time changes with energy, and not on its length. The second set of values has scattering in proportion to the density of states, which in doped crystals missed measurements by more, nearly always falling short, and sometimes had the wrong sign.", "Doping only moves the Fermi level in the static crystal's bands, which is crude at 10²¹ per cm³. Phonon drag and polarons are left out, and whether the crystal can be so doped or so heated isn't calculated.", "The remaining notes are on the crystal's structure and ground state.", "The gap in r²SCAN+rVV10 is typically 20 to 30% too narrow, by our tests."], "caution": "Some of these results are doubtful; see the notes after them.", "structure": {"cell": {"a": 13.186, "b": 6.044, "c": 6.004, "beta": 116.86}, "sites": [["Mg", "4c", 0.121, 0, 0.8629], ["Sn", "4c", 0.1242, 0.5105, 0.3777], ["As", "2a", 0, 0.2578, 0], ["As", "4c", 0.2502, 0.2579, 0.7533], ["P", "2b", 0, 0.7493, 0.5]], "relaxed_in": "r²SCAN+rVV10", "starting_structure": "a calculated one from the Open Quantum Materials Database"}, "values": {"net_doping_per_cm3": [1e+18, 1e+19, 1e+20, 1e+21], "seebeck_coefficient_microvolt_per_K": {"300 K": [447, 264, 132, 54], "600 K": [600, 405, 228, 100], "900 K": [679, 484, 294, 136]}, "seebeck_coefficient_with_scattering_by_density_of_states_microvolt_per_K": {"300 K": [324, 147, 52, 20], "600 K": [469, 277, 120, 39], "900 K": [510, 360, 181, 60]}, "seebeck_coefficient_by_axis_microvolt_per_K": {"best conducting": {"300 K": [428, 245, 119, 49], "600 K": [579, 384, 212, 93], "900 K": [662, 467, 279, 129]}, "second": {"300 K": [471, 285, 138, 55], "600 K": [611, 415, 233, 102], "900 K": [684, 489, 298, 136]}, "third": {"300 K": [478, 297, 158, 60], "600 K": [634, 438, 254, 109], "900 K": [703, 509, 316, 145]}}, "conductivity_over_relaxation_time_1e18_per_ohm_m_s": {"300 K": [0.054, 0.51, 4.3, 34], "600 K": [0.042, 0.42, 3.9, 33], "900 K": [0.037, 0.37, 3.6, 31]}, "conductivity_over_relaxation_time_by_axis_1e18_per_ohm_m_s": {"best conducting": {"300 K": [0.094, 0.86, 6.3, 42], "600 K": [0.062, 0.61, 5.5, 40], "900 K": [0.05, 0.49, 4.7, 37]}, "second": {"300 K": [0.042, 0.41, 3.9, 33], "600 K": [0.038, 0.38, 3.7, 32], "900 K": [0.034, 0.34, 3.4, 30]}, "third": {"300 K": [0.026, 0.25, 2.6, 28], "600 K": [0.027, 0.27, 2.7, 28], "900 K": [0.027, 0.27, 2.7, 26]}}, "undoped_seebeck_coefficient_microvolt_per_K": {"600 K": -652, "900 K": -407}, "undoped_seebeck_coefficient_with_scattering_by_density_of_states_microvolt_per_K": {"600 K": -968, "900 K": -642}, "undoped_seebeck_coefficient_by_axis_microvolt_per_K": {"best conducting": {"600 K": -521, "900 K": -333}, "second": {"600 K": -686, "900 K": -430}, "third": {"600 K": -779, "900 K": -474}}, "undoped_conductivity_over_relaxation_time_1e18_per_ohm_m_s": {"600 K": 4e-05, "900 K": 0.0034}, "undoped_conductivity_over_relaxation_time_by_axis_1e18_per_ohm_m_s": {"best conducting": {"600 K": 4.5e-05, "900 K": 0.0038}, "second": {"600 K": 3.9e-05, "900 K": 0.0034}, "third": {"600 K": 3.6e-05, "900 K": 0.0031}}, "undoped_carriers_of_each_sign_per_cm3": {"600 K": 170000000000000.0, "900 K": 1.8e+16}, "fermi_level_below_the_valence_band_top_eV": {"300 K": [-0.06, 0.0, 0.09, 0.28], "600 K": [-0.2, -0.08, 0.05, 0.26], "900 K": [-0.38, -0.2, -0.01, 0.24]}, "conductivity_mass_in_electron_masses": {"300 K": [0.52, 0.55, 0.66, 0.82], "600 K": [0.67, 0.67, 0.71, 0.84], "900 K": [0.76, 0.76, 0.79, 0.9]}, "seebeck_mass_in_electron_masses": {"300 K": [0.7, 0.76, 1.1, 1.8], "600 K": [1.1, 1.2, 1.3, 1.8], "900 K": [1.4, 1.4, 1.5, 1.8]}, "highest_power_factor_over_relaxation_time_1e10_W_per_m_K2_s": {"300 K": 10, "600 K": 34, "900 K": 58}, "doping_at_that_power_factor_per_cm3": {"300 K": 1e+21, "600 K": 1e+21, "900 K": 1e+21}, "seebeck_coefficient_at_that_power_factor_microvolt_per_K": {"300 K": 54, "600 K": 100, "900 K": 136}, "with_a_coefficient_of_at_least_100_microvolt_per_K": {"highest_power_factor_over_relaxation_time_1e10_W_per_m_K2_s": {"300 K": 8.5}, "doping_at_that_power_factor_per_cm3": {"300 K": 2e+20}, "seebeck_coefficient_at_that_power_factor_microvolt_per_K": {"300 K": 101}}, "gap_of_these_bands_eV": 1.16}, "ground_state": {"method": "r²SCAN+rVV10", "program": "dft", "energy_above_hull_meV_per_atom": 2, "magnetic_order": "none"}, "notes_on_the_results": {"notes": ["The bands have a gap of 1.16 eV, against a gap of 1.21 eV without spin–orbit coupling.", "Within 0.3 eV of their top, the valence bands have maxima at Γ (one valley) and at Γ (one valley, 0.09 eV lower).", "The undoped values hang on the gap, and the coefficient above all on the assumption that electrons and holes have the same relaxation time. At 600 and 900 K they hold only for a perfect crystal, since a real one's defects can outnumber so few carriers. At 600 K the coefficient can be tens of μV/K off, since the sums count no state over 18 kT from the Fermi level. At 300 K the gap is too wide for the sums to give them.", "The highest power factor is sought among the dopings of 10¹⁷ to 10²¹ per cm³ that give the coefficient the carriers' own sign, and leave the Fermi level within 0.5 eV of the gap. At 300, 600 and 900 K it is still rising at one of those limits. At 300 K its coefficient is under 100 μV/K in size, so the carriers' own conduction of heat would leave a poor thermoelectric."], "on_the_method": {"known_error": "In our only tests with gaps over 1 eV in r²SCAN, on three oxides and TiCoSb, whose gaps reach 2.2 eV, it fell short of all 14 measured coefficients, typically by a third."}}, "run_times": {"this_property": ["r²SCAN single point, 2 runs (8 atoms): 10 s (50 k-points) and 17 s (200 k-points) on 4 vCPUs (AMD EPYC).", "r²SCAN single point with band energies, 2 runs (8 atoms, 50 k-points): 8 s (bands at 5 k-points) and 20 s (bands at 106 k-points) on 4 vCPUs (AMD EPYC).", "r²SCAN+SOC single point with band energies, 4 runs (8 atoms, 50 k-points): from 20 s (bands at 40 k-points) to 69 s (bands at 164 k-points) on 16 vCPUs (AMD EPYC), summing to 2.7 min.", "BoltzTraP2, band interpolation and Boltzmann transport (8 atoms, 16 bands, 405 irreducible k-points): 22 s on 4 vCPUs (AMD EPYC).", "BoltzTraP2, band interpolation and search for valleys (8 atoms, 16 bands, 405 irreducible k-points): 17 s on 4 vCPUs (AMD EPYC).", "Together these used 49 vCPU-minutes."]}}